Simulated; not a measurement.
{"formula": "In2O3", "space_group": "Ia-3", "property": "a dopant's or impurity's charge states, levels and formation energy", "of": {"defect": "V on In's site", "site": ["In", "24d", 0.2839, 0, 0.25]}, "series": ["Guests on In's site in In2O3 (Ia-3)", "V on In's site in different crystals"], "results": {"r²SCAN": {"method": {"name": "r²SCAN supercell at one k-point, searched from several starting structures in PBEsol, corrected for its size, and set against HSE06's band edges, with the energies of the states that are stable or nearly so from a larger supercell of 160 atoms", "program": "VASP 6.6.1 for the supercells and the alignment of the band edges, and our DFT code for the host's permittivities, gap in HSE06 and competing phases, with our own scripts for the search, the relaxations and the size correction", "known_error": "As it's run here, against 45 measured levels of 3d metals on a site (19 in Si or Ge), this method was 0.21 eV off on average, or 17% of the gap (101% at worst), and mostly too high, where guessing mid-gap is 24% off. Any that it didn't find in the gap (8) count as at its edge. That missed our pass mark, since it often mistook the change from one guest to another. As it's run here, 30 levels of 3d metals were 0.19 eV from measured ones on average, or 22% of their mean depth, and mostly too high. Any that it didn't find in the gap (1) count as at its edge. The tests of the method as it's run here weren't blind: the calculation, and our rules for which values count, were refined after results on those cases had been seen, though nothing was fitted to them. With earlier builds and no larger supercell, a blind test passed our mark on 28 levels of Ti to Cu, nearly all in tetrahedral semiconductors, whose depths were 0.18 eV from measured ones on average (21% of the mean depth), though both in gaps of over 3.5 eV were 0.8 eV too high. Formation energies were checked only for 8 interstitial 3d metals in Si, and were 0.43 eV (16%) from measured ones on average, and mostly too low.", "formation_energies": "They are VASP's, all lowered by 0.08 eV, which is our DFT code's difference from it on single points at a charge of +2, each with its own elements. That is because VASP's PAW files here are lighter."}, "values": {"host_band_gap_in_HSE06_eV": 2.6, "stable_charges": [2, 1, 0], "further_charges_may_be_stable": true, "transition_levels": [{"charges": "+2/+1", "rests_on": "the carrier's orbital in the distorted cell without it, which avoids self-interaction", "above_valence_band_eV": 1.68, "below_conduction_band_eV": 0.93, "kind": "electron localised at the defect"}, {"charges": "+1/0", "above_valence_band_eV": null, "below_conduction_band_eV": null}], "formation_energy_with_fermi_level_at_valence_band_top_eV": {"+2": -4.27, "+1": -2.59, "0": null}, "formation_energy_with_fermi_level_in_mid_gap_eV": -1.67, "growth_for_these_energies": {"favours_the_defect": "most", "chemical_potentials_from_elements_at_0_K_eV": {"V": -2.06, "In": -0.02}, "in_equilibrium_with": ["solid V₂O₃ from the Materials Project"]}, "unpaired_electrons": {"+2": 0, "+1": 1}}, "bader_charges": {"method": "Bader's partition of r²SCAN's density in our DFT code, on VASP's structures and spins, in units of e. They are usually much smaller than formal charges.", "by_the_cell's_charge": {"+2": {"guest": 2.35, "atom_that_it_replaces": 1.95, "nearest_neighbours": [{"element": "O", "count": 6, "mean_charge": -1.19, "in_the_perfect_crystal": -1.3}]}}}, "second_code": {"method": "Our DFT code repeated the stable states in r²SCAN as single points on VASP's structures and spins, with its own PAW files and its own energies of the elements. It then searched each for a lower electronic state, with the spin free and the atoms held. The structures, the band edges, any change in a larger supercell and any hydrogen-like estimate are taken from the first calculation, so those aren't checked. For a localised carrier only the closed shell at its structure was repeated, since its energy is taken from that.", "levels_above_valence_band": {"(+2/+1)": {"VASP_eV": 1.68, "dft_eV": 1.75, "difference_as_percent_of_the_gap": 2.7}}, "formation_energy_from_the_elements_in_mid_gap": {"VASP_eV": -3.62, "dft_eV": -3.7, "difference_as_percent": -2.3}, "search_by_charge": {"+2": "It found no state more than 0.05 eV lower."}}}, "HSE06": {"method": {"name": "HSE06 supercell at one k-point, with the atoms relaxed from where r²SCAN left them after a search in PBEsol, and corrected for its size, with r²SCAN's changes of energy in a larger supercell of 160 atoms", "program": "Our DFT code, after the semilocal runs in VASP 6.6.1, with our own scripts for the search, the relaxations and the size correction", "known_error": "As it's run here, against 45 measured levels of 3d metals on a site (19 in Si or Ge), this method was 0.18 eV off on average, or 16% of the gap (101% at worst), where guessing mid-gap is 24% off. Any that it didn't find in the gap (7) count as at its edge. That missed our pass mark, since it often mistook the change from one guest to another. As it's run here, 30 levels of 3d metals were 0.18 eV from measured ones on average, or 21% of their mean depth. Any that it didn't find in the gap (5) count as at its edge. The tests of the method as it's run here weren't blind: the calculation, and our rules for which values count, were refined after results on those cases had been seen, though nothing was fitted to them."}, "values": {"host_band_gap_eV": 2.61, "stable_charges": [2, 1, 0], "further_charges_may_be_stable": true, "transition_levels": [{"charges": "+2/+1", "above_valence_band_eV": 1.55, "below_conduction_band_eV": 1.06}, {"charges": "+1/0", "above_valence_band_eV": 2.26, "below_conduction_band_eV": 0.34}], "capture_of_a_carrier": {"charge_before": 1, "captures": "hole", "zero_phonon_line_eV": 1.55, "relaxation_energy_eV": 1.03, "mean_phonon_energy_meV": 66, "huang_rhys_factor": 15.6, "classical_barrier_to_nonradiative_capture_eV": 0.07, "emission_peak_if_radiative_eV": null, "emission_width_at_300_K_eV": null}}}, "DD-RSH-CAM": {"method": {"name": "DD-RSH-CAM supercell at one k-point, with the atoms relaxed from where r²SCAN left them after a search in PBEsol, and corrected for its size, with r²SCAN's changes of energy in a larger supercell of 160 atoms", "program": "Our DFT code, after the semilocal runs in VASP 6.6.1, with our own scripts for the search, the relaxations and the size correction", "known_error": "As it's run here, against 42 measured levels of 3d metals on a site (19 in Si or Ge), this method was 0.23 eV off on average, or 19% of the gap (89% at worst), where guessing mid-gap is 24% off. Any that it didn't find in the gap (7) count as at its edge. That missed our pass mark, since it often mistook the change from one guest to another. It gave no value for 3 more. As it's run here, 27 levels of 3d metals were 0.44 eV from measured ones on average, or 51% of their mean depth. We count that as a miss. Any that it didn't find in the gap (7) count as at its edge. It gave no value for 3 more, which may be the harder ones. The tests of the method as it's run here weren't blind: the calculation, and our rules for which values count, were refined after results on those cases had been seen, though nothing was fitted to them."}, "values": {"host_band_gap_eV": 3.68, "stable_charges": [2, 1, 0], "further_charges_may_be_stable": true, "transition_levels": [{"charges": "+2/+1", "above_valence_band_eV": 1.71, "below_conduction_band_eV": 1.97}, {"charges": "+1/0", "above_valence_band_eV": 2.43, "below_conduction_band_eV": 1.25}], "capture_of_a_carrier": {"charge_before": 1, "captures": "hole", "zero_phonon_line_eV": 1.71, "relaxation_energy_eV": 1.26, "mean_phonon_energy_meV": 67, "huang_rhys_factor": 18.9, "classical_barrier_to_nonradiative_capture_eV": 0.04, "emission_peak_if_radiative_eV": null, "emission_width_at_300_K_eV": null}}}}, "formation_energy_from_the_elements_in_mid_gap": {"about": "The guest comes from its element at 0 K, and any atom that it replaces returns to its own, so no compound limits their chemical potentials. The Fermi level is in the middle of HSE06's gap, and each method has its own lowest charge there. The elements have r²SCAN's structures and magnetic orders in each method, but for weak moments and moves worth under 0.05 eV, and any change that r²SCAN found in a larger supercell is added in each. Unless it's noted otherwise, the r²SCAN and rev-vdW-DF2 values are VASP's, shifted by our DFT code's difference from it on single points in r²SCAN. The HSE06 value comes from the same code and supercells as its levels, with no dispersion forces. The rev-vdW-DF2 value comes from single points in VASP on r²SCAN's structures and spins, at each charge within 0.5 eV of the lowest in r²SCAN. HSE06's and rev-vdW-DF2's formation energies haven't been checked against measurements. HSE06's value rests on elemental V, and a hybrid is poorly suited to a metal with partly filled d bands.", "r²SCAN": {"program": "VASP, shifted towards our DFT code", "charge": 2, "energy_eV": -3.7}, "HSE06": {"program": "our DFT code", "charge": 2, "energy_eV": -3.8, "by_charge_with_fermi_level_at_valence_band_top_eV": {"+2": -6.4, "+1": -4.86, "0": -2.6}}, "rev-vdW-DF2": {"program": "VASP, shifted towards our DFT code", "charge": 2, "energy_eV": -3.98}, "agreement": {"on_the_sign": "they agree", "spread_eV": 0.28, "spread_as_percent_of_the_mean_size": 7}}, "explaining_quantities": {"about": "These are for the first supercell, and the charges that came out stable, except those whose energy is only an estimate. Each functional relaxes from the last one's structure, and stops once it's predicted to gain under 8 meV more (16 in r²SCAN, after its first step), so distances may be a few hundredths of an Å off its own minimum, or still the last one's. One k-point can split bonds that should be equal, by as much as 6% for a soft centre in a narrow gap, and so a splitting of that size doesn't show a real distortion. A guest's move off its site may be false too. Orbitals are Kohn–Sham ones at the supercell's one k-point, which misses the band edges, and count from that functional's own valence-band top with no correction for the cell's charge, so they aren't transition levels. The nearest atoms needn't all be bonded.", "host_band_edges_on_r²SCAN's_structure_with_the_mean_potentials_aligned": {"r²SCAN": {"valence_band_top_eV": 0.0, "conduction_band_bottom_eV": 1.66}, "HSE06": {"valence_band_top_eV": -0.75, "conduction_band_bottom_eV": 1.85}}, "host_static_permittivity_in_r²SCAN_principal_values": [10.5, 10.5, 10.5], "r²SCAN": {"moments_and_shares": "within VASP's atomic spheres", "nearest_atoms_of_the_replaced_atom_Å": {"O": [2.14, 2.14, 2.21, 2.21, 2.23, 2.23]}, "by_charge": {"+2": {"nearest_atoms_Å": {"O": [1.82, 1.82, 1.84, 1.84, 2.17, 2.18]}, "guest_off_its_site_Å": 0.09, "largest_move_of_a_host_atom_Å": 0.41, "the_cell's_moment_μB": 0, "highest_filled_orbital": {"eV": -0.09, "percent_on_the_guest": 0}, "lowest_empty_orbital": {"eV": 1.93, "percent_on_the_guest": 81}}, "+1": {"nearest_atoms_Å": {"O": [1.88, 1.89, 1.9, 1.9, 2.19, 2.19]}, "guest_off_its_site_Å": 0.05, "largest_move_of_a_host_atom_Å": 0.36, "percent_of_the_trapped_carrier_on_the_guest": 82}}}, "HSE06": {"moments_and_shares": "Hirshfeld's and Voronoi's, in our DFT code", "nearest_atoms_of_the_replaced_atom_Å": {"O": [2.14, 2.14, 2.2, 2.21, 2.22, 2.23]}, "by_charge": {"+2": {"nearest_atoms_Å": {"O": [1.76, 1.76, 1.8, 1.8, 2.3, 2.31]}, "guest_off_its_site_Å": 0.16, "largest_move_of_a_host_atom_Å": 0.48, "the_cell's_moment_μB": 0, "highest_filled_orbital": {"eV": -0.07, "percent_on_the_guest": 0}, "lowest_empty_orbital": {"eV": 3.44, "percent_on_the_guest": 1}}, "+1": {"nearest_atoms_Å": {"O": [1.88, 1.89, 1.91, 1.91, 2.19, 2.19]}, "guest_off_its_site_Å": 0.05, "largest_move_of_a_host_atom_Å": 0.36, "the_cell's_moment_μB": 1, "moment_on_the_guest_μB": 0.96, "highest_filled_orbital": {"eV": 0.64, "percent_on_the_guest": 58}, "lowest_empty_orbital": {"eV": 3.5, "percent_on_the_guest": 1}}, "0": {"nearest_atoms_Å": {"O": [2.02, 2.02, 2.05, 2.06, 2.17, 2.17]}, "guest_off_its_site_Å": 0.02, "largest_move_of_a_host_atom_Å": 0.16, "the_cell's_moment_μB": 2, "moment_on_the_guest_μB": 1.84, "highest_filled_orbital": {"eV": 1.3, "percent_on_the_guest": 73}, "lowest_empty_orbital": {"eV": 3.56, "percent_on_the_guest": 1}}}}, "DD-RSH-CAM": {"moments_and_shares": "Hirshfeld's and Voronoi's, in our DFT code", "nearest_atoms_of_the_replaced_atom_Å": {"O": [2.14, 2.14, 2.21, 2.21, 2.22, 2.22]}, "by_charge": {"+2": {"nearest_atoms_Å": {"O": [1.73, 1.73, 1.78, 1.78, 2.32, 2.32]}, "guest_off_its_site_Å": 0.15, "largest_move_of_a_host_atom_Å": 0.49, "the_cell's_moment_μB": 0, "highest_filled_orbital": {"eV": -0.05, "percent_on_the_guest": 0}, "lowest_empty_orbital": {"eV": 4.55, "percent_on_the_guest": 1}}, "+1": {"nearest_atoms_Å": {"O": [1.88, 1.89, 1.91, 1.91, 2.18, 2.18]}, "guest_off_its_site_Å": 0.04, "largest_move_of_a_host_atom_Å": 0.36, "the_cell's_moment_μB": 1, "moment_on_the_guest_μB": 0.99, "highest_filled_orbital": {"eV": -0.04, "percent_on_the_guest": 4}, "lowest_empty_orbital": {"eV": 4.61, "percent_on_the_guest": 1}}, "0": {"nearest_atoms_Å": {"O": [2.03, 2.03, 2.06, 2.07, 2.16, 2.16]}, "guest_off_its_site_Å": 0.01, "largest_move_of_a_host_atom_Å": 0.15, "the_cell's_moment_μB": 2, "moment_on_the_guest_μB": 1.86, "highest_filled_orbital": {"eV": 0.29, "percent_on_the_guest": 45}, "lowest_empty_orbital": {"eV": 4.67, "percent_on_the_guest": 0}}}}}, "structure": {"host": {"relaxed_in": "r²SCAN", "relaxed_by": "our DFT code", "cell": {"a": 10.157}, "sites": [["In", "8a", 0, 0, 0], ["In", "24d", 0.2839, 0, 0.25], ["O", "48e", 0.0954, 0.1401, 0.6322]], "starting_structure": "a measured one from the Crystallography Open Database"}, "defect_in_r²SCAN": {"supercell_vectors_Å": [[0.0, 0.0, -10.157], [0.0, 10.157, 0.0], [10.157, 0.0, 0.0]], "the_16_nearest_atoms_from_the_guest_by_charge_Å": {"+2": [["O", -1.31, -0.84, -0.96], ["O", -1.31, 0.84, 0.96], ["O", 0.62, -1.14, 1.31], ["O", 0.62, 1.14, -1.31], ["O", 1.25, 1.36, 1.15], ["O", 1.25, -1.36, -1.15], ["In", -0.21, 2.21, 2.55], ["In", -0.21, -2.21, -2.55], ["In", 2.31, 0.04, 2.51], ["In", 2.31, -0.04, -2.51], ["In", 2.3, -2.53, 0.28], ["In", 2.3, 2.53, -0.28], ["In", -2.8, -0.02, 2.56], ["In", -2.8, 0.02, -2.56], ["In", -2.82, 2.57, 0.31], ["In", -2.82, -2.57, -0.31]], "+1": [["O", 0.6, 1.17, -1.35], ["O", 0.61, -1.18, 1.35], ["O", -1.35, 0.87, 1.01], ["O", -1.35, -0.88, -1.01], ["O", 1.26, 1.36, 1.16], ["O", 1.26, -1.37, -1.16], ["In", -0.26, 2.18, 2.52], ["In", -0.26, -2.19, -2.52], ["In", 2.25, -0.03, -2.51], ["In", 2.25, 0.02, 2.51], ["In", 2.25, 2.52, -0.29], ["In", 2.25, -2.53, 0.3], ["In", -2.81, 0.01, -2.53], ["In", -2.81, -0.02, 2.53], ["In", -2.82, 2.54, 0.33], ["In", -2.82, -2.54, -0.33]]}}}, "notes": {"on all the methods": ["Charges from +2 to 0 were calculated, in a supercell of 80 atoms whose images lie 10.2 Å apart. There, at one mean-value k-point, away from Γ, VASP relaxed 42 defect structures with PBEsol, and then, with r²SCAN, the best at each charge that the defect held. A relaxation stops, often at its first step in the second functional, once it is predicted to gain under 4 meV more in the first or 8 meV in the second (16 after its first step), and that gain is counted. One that runs out of steps may have up to 50 meV left. The size correction (after Kumagai and Oba) uses a static permittivity of 10.5. Of the structures in PBEsol, 12 began from random distortions on the reported site, at charges of +2, +1 and 0. Where PBEsol left other forms near the best there, the lowest few were relaxed in r²SCAN too. That stage found no clearly lower state that is counted. Each of two sites of In had its own search through the charges. The numbers here are for the site In2, on which the defect costs least in PBEsol at a charge of +2.", "The levels on the other site are only for information, and are from r²SCAN's energies in the first supercell, counted from HSE06's valence-band top. On In1 it costs 0.48 eV more in mid-gap, and has (+2/+1) at 1.59 eV; (+1/0) at 2.56 eV.", "Only the nearest neighbours are listed, so longer bonds may be left out.", "An element's sites are numbered in the order in which the structure lists them.", "Every value leaves out spin–orbit coupling, which in r²SCAN hardly changes the host's gap.", "The host was relaxed with its symmetry kept. On a coarser k-mesh that both codes took, VASP's gap with the supercell's PAW files differs from our DFT code's in HSE06 by +0.003 eV (+0.1%), and in DD-RSH-CAM by −0.003 eV (−0.1%).", "DD-RSH-CAM's share of exact exchange comes from the electronic permittivity in r²SCAN, and wasn't made self-consistent. Fitted to the screening in the random-phase approximation on r²SCAN's bands, its inverse range is 1.40 Å⁻¹.", "The search can still miss a lower structure. In 91 settled defects of a random sample, twelve further random starting structures at each charge that they held lowered the least energy at some Fermi level by over 0.1 eV in 11, in r²SCAN's first supercell. The median of those falls was 0.4 eV (17% of the gap), and the largest 1.9 eV. Counting unstable charges too, 27 of 424 states fell by over 0.1 eV. This record's values include no such further random structures.", "To scale any error here, 0.1 eV is 3.8% of this crystal's gap in HSE06. The tests and other runs of ours that the methods' notes cite mostly used earlier builds of the programs."], "on r²SCAN": ["Aligned by the mean electrostatic potential, HSE06's valence-band top lies 0.75 eV below r²SCAN's, and its conduction-band bottom 0.19 eV above r²SCAN's, whose gap is 1.66 eV with the supercell's settings. Unless it is said below, a deep level stays put while those edges move, so its depth changes by that edge's shift.", "With r²SCAN, VASP also relaxed the states that are stable or nearly so in a larger supercell, of 160 atoms whose images lie 14.4 Å apart, and corrected them likewise. That changed their energies by −0.07 eV at +2, −0.05 eV at +1 and −0.04 eV at +1 with the electron trapped. The results include those changes, while the structures and the relaxation that follows a capture are the first cell's. Any other charge takes the change of the nearest one that was repeated without a trapped carrier. Counting from the valence-band top, the first cell alone gave (+2/+1) at 1.66 eV; (+1/0) not settled.", "At the level (+2/+1) the electron is localised on a single V (one with 6 O neighbours). Its energy is taken from the orbital that it fills, in the distorted cell with that orbital empty, since r²SCAN would spread it out, and moves with the conduction-band bottom from r²SCAN to HSE06. The level (+1/0) isn't given: a further electron may well be held like the one before it, but this method can't show how deeply. It isn't known whether the defect can turn negative.", "At a charge of +2, it has 6 O at 1.82 to 2.18 Å, where In had 6 O at 2.14 to 2.23 Å. At a charge of +1 the defect has the localised electron. 82% of its orbital is on one V. The V's 6 bonds to O, of 1.82 to 2.18 Å, lengthen by between 0.01 and 0.08 Å.", "Of that relaxation, 0.30 eV is the correction for the cell's size, mostly for the ions' polarisation beyond it. The motion and its forces are only those within the cell. By the forces that set off that motion, the phonons' mean energy is 66 meV, and so the Huang–Rhys factor is 10. That makes the band 0.49 eV wide at half its height in the cold, and 0.53 eV at 300 K. The two states' parabolas cross 0.40 eV up, which is the classical barrier to capture without light. Any error in HSE06's gap passes into these energies. Stiff modes rule the phonons' mean energy, so the Huang–Rhys factor is a lower bound. This isn't the light of a transition within V's own d or f shells, which wasn't calculated. The hole is taken from its band's edge, though by this method it first traps itself in this crystal, by 0.34 eV, which would lower the zero-phonon line by as much. In our tests of an earlier version of this method in GaN, emission peaks were 0.15 to 0.9 eV too low, or 4 to 26% of its gap.", "Where V has a partly filled d or f shell, its levels are less sure, since r²SCAN misplaces such a shell.", "These further numbers aren't settled. By r²SCAN's own states, at +2, +1 and 0, without the trapped one, (+1/0) lies 0.02 eV inside the conduction band.", "These numbers aren't settled, and are only for information. With the Fermi level at the valence-band top, the formation energy came out at −0.01 eV or less at a charge of 0. A bound isn't a run's energy, but that of the next charge with a weakly bound carrier added.", "O₂ is taken as no richer than at 1000 K and 1 bar, and all else is at 0 K. With the Fermi level less than 2.59 eV above the valence-band top its energy is below zero, so it would form until it had pushed the Fermi level back. When neutral it costs about nothing, so it mixes freely with the host.", "HSE06 often makes so wide a gap too narrow, by a few tenths of an eV or, in the widest, by over 2 eV, so levels may lie further from one edge or both than is given, and one just inside the true gap may be missed. The edges' error also passes into the formation energies of charged states, and of those with a shallow or localised carrier.", "The chemical potentials rest on energies at 0 K in r²SCAN, by our DFT code, of the elements, the host and any competing phases, each relaxed within its symmetry and searched for lower magnetic states in small cells. Those phases were picked from lists of known and predicted crystals by earlier calculations and learned potentials' estimates, so one may have been missed. Unmeasured cells that seem to be only the host with a little of the guest weren't counted.", "The formation energy depends only on the difference between the two chemical potentials, and other pairs may give the same."], "on HSE06": ["Our DFT code then relaxed the perfect cell and four of the defect's structures in HSE06, on the same lattice. The perfect cell's atoms hardly moved. The valence-band top and the gap of 2.61 eV are HSE06's by our DFT code for the crystal's own cell, whose atoms were relaxed likewise, but on a k-mesh and with its symmetry kept. That hardly changed the gap.", "At each structure's end our DFT code searched for a lower electronic state, with the net spin free. The atoms were held in that search, so it can miss a state that is lower only once they have moved. For the states that count it found none more than 0.03 eV lower.", "With r²SCAN, VASP also relaxed the states that are stable or nearly so in a larger supercell, of 160 atoms whose images lie 14.4 Å apart, and corrected them likewise. That changed their energies by −0.07 eV at +2 and −0.04 eV at +1. HSE06 wasn't run in that cell, and its energies at those charges are given the same changes. Any other charge takes the change of the nearest one that was repeated without a trapped carrier. Where its own electron is spread and not trapped, that state takes the change of the one without it.", "As the Fermi level rises through the gap, the defect's charge goes from +2 to +1, then 0. (+2/+1) lies 1.55 eV above the valence-band top and 1.06 eV below the conduction-band bottom. (+1/0) lies 2.26 eV above the valence-band top and 0.34 eV below the conduction-band bottom. No negative state was found to be stable in the gap.", "That study's energy at a charge of +1 isn't plain r²SCAN's, whose self-interaction tends to spread a carrier. The trapped electron's energy is taken from its orbital, as calculated in the same structure without that carrier.", "At a charge of +2, it has 6 O at 1.76 to 2.31 Å, where In had 6 O at 2.14 to 2.23 Å. At a charge of +1, with one unpaired electron and 89% of the atoms' spin on one V, it has 6 O at 1.88 to 2.19 Å, where In had 6 O at 2.14 to 2.23 Å. At a charge of 0, with two unpaired electrons and 92% of the atoms' spin on one V, it has 6 O at 2.02 to 2.17 Å, where In had 6 O at 2.14 to 2.23 Å.", "The defect's own relaxation in HSE06 gained 0.11 eV at +2, 0.01 eV at +1 and 0.01 eV at 0. With self-interaction taken out, the study in r²SCAN traps an electron 0.93 eV from the conduction-band bottom, at a charge of +1. Methods can differ by half an eV or more on such a carrier, even on one structure.", "At a charge of +1 the defect can capture a hole from the valence-band top, which frees 1.55 eV. The atoms then move, by 2.4 amu^½ Å in mass-weighted distance, and give 1.03 eV to phonons, so the emission peaks at 0.52 eV. Of that relaxation, 0.31 eV is the correction for the cell's size, mostly for the ions' polarisation beyond it. The motion and its forces are only those within the cell. By the forces that set off that motion, the phonons' mean energy is 66 meV, and so the Huang–Rhys factor is 16. That makes the band 0.61 eV wide at half its height in the cold, and 0.66 eV at 300 K. The two states' parabolas cross 0.07 eV up, which is the classical barrier to capture without light. Any error in HSE06's gap passes into these energies. Stiff modes rule the phonons' mean energy, so the Huang–Rhys factor is a lower bound. This isn't the light of a transition within V's own d or f shells, which wasn't calculated. By these energies so much of what the capture frees goes to phonons that it would hardly give light, so its peak and width are only for information. This hybrid's light, as it's calculated here, wasn't checked against measurement.", "Where V has a partly filled d or f shell, its levels are less sure, since its starting structures and spins come from semilocal functionals, and a hybrid too can misplace such a shell. No run was made at a negative charge, since the search stops where PBEsol shows no level of the defect's own for more electrons, so such a state isn't ruled out.", "HSE06 often makes so wide a gap too narrow, by a few tenths of an eV or, in the widest, by over 2 eV, so levels may lie further from one edge or both than is given, and one just inside the true gap may be missed."], "on DD-RSH-CAM": ["Our DFT code then relaxed the perfect cell and four of the defect's structures in DD-RSH-CAM, on the same lattice. The perfect cell's atoms moved by up to 0.01 Å, which gained 0.03 eV, and the defect's structures were given the same moves beforehand. The valence-band top and the gap of 3.68 eV are DD-RSH-CAM's by our DFT code for the crystal's own cell, whose atoms were relaxed likewise, but on a k-mesh and with its symmetry kept. That hardly changed the gap. DD-RSH-CAM's share of exact exchange falls from 100% at short range to 23% at long range, which is the inverse of the crystal's electronic permittivity, and is half way between at 0.3 Å.", "At each structure's end our DFT code searched for a lower electronic state, with the net spin free. The atoms were held in that search, so it can miss a state that is lower only once they have moved. For the states that count it found none more than 0.03 eV lower.", "With r²SCAN, VASP also relaxed the states that are stable or nearly so in a larger supercell, of 160 atoms whose images lie 14.4 Å apart, and corrected them likewise. That changed their energies by −0.07 eV at +2 and −0.04 eV at +1. DD-RSH-CAM wasn't run in that cell, and its energies at those charges are given the same changes. Any other charge takes the change of the nearest one that was repeated without a trapped carrier. Where its own electron is spread and not trapped, that state takes the change of the one without it.", "As the Fermi level rises through the gap, the defect's charge goes from +2 to +1, then 0. (+2/+1) lies 1.71 eV above the valence-band top and 1.97 eV below the conduction-band bottom. (+1/0) lies 2.43 eV above the valence-band top and 1.25 eV below the conduction-band bottom. No negative state was found to be stable in the gap.", "That puts (+2/+1) 0.93 eV below HSE06's conduction-band bottom. That study's energy at a charge of +1 isn't plain r²SCAN's, whose self-interaction tends to spread a carrier. The trapped electron's energy is taken from its orbital, as calculated in the same structure without that carrier.", "At a charge of +2, it has 6 O at 1.73 to 2.32 Å, where In had 6 O at 2.14 to 2.22 Å. At a charge of +1, with one unpaired electron and 90% of the atoms' spin on one V, it has 6 O at 1.88 to 2.18 Å, where In had 6 O at 2.14 to 2.22 Å. At a charge of 0, with two unpaired electrons and 93% of the atoms' spin on one V, it has 6 O at 2.03 to 2.16 Å, where In had 6 O at 2.14 to 2.22 Å.", "The defect's own relaxation in DD-RSH-CAM gained 0.23 eV at +2, 0.01 eV at +1 and 0.02 eV at 0. With self-interaction taken out, the study in r²SCAN traps an electron 0.93 eV from the conduction-band bottom, at a charge of +1. Methods can differ by half an eV or more on such a carrier, even on one structure.", "At a charge of +1 the defect can capture a hole from the valence-band top, which frees 1.71 eV. The atoms then move, by 2.8 amu^½ Å in mass-weighted distance, and give 1.26 eV to phonons, so the emission peaks at 0.45 eV. Of that relaxation, 0.34 eV is the correction for the cell's size, mostly for the ions' polarisation beyond it. The motion and its forces are only those within the cell. By the forces that set off that motion, the phonons' mean energy is 67 meV, and so the Huang–Rhys factor is 19. That makes the band 0.68 eV wide at half its height in the cold, and 0.73 eV at 300 K. The two states' parabolas cross 0.04 eV up, which is the classical barrier to capture without light. Any error in DD-RSH-CAM's gap passes into these energies. Stiff modes rule the phonons' mean energy, so the Huang–Rhys factor is a lower bound. This isn't the light of a transition within V's own d or f shells, which wasn't calculated. By these energies so much of what the capture frees goes to phonons that it would hardly give light, so its peak and width are only for information. This hybrid's light, as it's calculated here, wasn't checked against measurement.", "Where V has a partly filled d or f shell, its levels are less sure, since its starting structures and spins come from semilocal functionals, and a hybrid too can misplace such a shell. No run was made at a negative charge, since the search stops where PBEsol shows no level of the defect's own for more electrons, so such a state isn't ruled out.", "In our tests on oxides of Zn, Cd or main-group metals, DD-RSH-CAM's gap was usually wider than the measured one, in nine of them by 0.7 eV on average. So this gap may be too wide, and levels may lie nearer one edge or both than is given."]}, "run_times": ["HSE06 single point, with a search for lower states, in our DFT code (80 atoms): 14 s on one H100.", "HSE06 relaxation, with a search for lower states, in our DFT code, 3 runs (80 atoms): 13 to 26 s each on one H200.", "HSE06 band edges of the host in our DFT code (40 atoms): 54 s on 16 vCPUs (AMD EPYC).", "HSE06 relaxation of the host's own cell in our DFT code (40 atoms): 105 s on 8 vCPUs (AMD EPYC).", "HSE06 band edges of the host in our DFT code (40 atoms): 225 s on 8 vCPUs (Intel Xeon).", "HSE06 relaxation, with a search for lower states, in our DFT code, 2 runs (80 atoms): 30 to 33 s each on one H100.", "DD-RSH-CAM single point, with a search for lower states, in our DFT code (80 atoms): 454 s on 8 vCPUs (AMD EPYC).", "DD-RSH-CAM relaxation, with a search for lower states, in our DFT code (80 atoms): 398 s on 8 vCPUs (AMD EPYC).", "DD-RSH-CAM band edges of the host in our DFT code (40 atoms): 102 s on 16 vCPUs (AMD EPYC).", "DD-RSH-CAM relaxation of the host's own cell in our DFT code (40 atoms): 226 s on 8 vCPUs (Intel Xeon).", "DD-RSH-CAM band edges of the host in our DFT code (40 atoms): 318 s on 8 vCPUs (AMD EPYC).", "DD-RSH-CAM relaxation, with a search for lower states, in our DFT code, 2 runs (80 atoms): 31 to 45 s each on one H200.", "DD-RSH-CAM relaxation, with a search for lower states, in our DFT code, 2 runs (80 atoms): 46 to 52 s each on one H100.", "HSE06 single point, with a search for lower states, in our DFT code (80 atoms): 10 s on one H200.", "DD-RSH-CAM single point, with a search for lower states, in our DFT code (80 atoms): 21 s on one H200.", "HSE06 single point of a reference in our DFT code, 2 runs (1 atoms): 21 to 26 s each on 8 vCPUs (AMD EPYC).", "r²SCAN single point, with a search for lower states, in our DFT code, 3 runs (80 atoms): 42 to 61 s each on 8 vCPUs (AMD EPYC).", "r²SCAN single point of a reference in our DFT code, 2 runs (1 atoms): 3 to 4 s each on 8 vCPUs (AMD EPYC)."]}